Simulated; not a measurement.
{"formula": "Ca2Pt4CuGe3", "space_group": "P-4m2", "property": "plasma frequency and Fermi velocity", "method": {"name": "r²SCAN", "program": "The DFT code and BoltzTraP2 26.3.1", "known_error": "In our tests on 28 metals, its plasma frequencies missed the measured ones by 13% in the median and were mostly too high, most of all in the magnets Fe and FeSn, at 1.7 and 2.6 times the measured."}, "notes": ["BoltzTraP2 interpolated the bands from 276 irreducible k-points. The sums over the Fermi surface are at 300 K, without spin–orbit coupling. The plasma frequency is Drude's, unscreened. All electrons are taken to have one mean free path λ, which isn't calculated. Correlations that make electrons heavier are left out."], "structure": {"cell": {"a": 4.163, "c": 10.534}, "sites": [["Ca", "2g", 0, 0.5, 0.257], ["Pt", "1a", 0, 0, 0], ["Pt", "1b", 0.5, 0.5, 0], ["Pt", "2g", 0, 0.5, 0.6348], ["Cu", "1c", 0.5, 0.5, 0.5], ["Ge", "1d", 0, 0, 0.5], ["Ge", "2g", 0, 0.5, 0.8643]], "relaxed_in": "r²SCAN", "starting_structure": "a calculated one from the Alexandria database"}, "values": {"plasma_frequency_eV": 4.39, "rms_fermi_velocity_1e5_m_per_s": 5.05, "resistivity_times_mean_free_path_1e-16_ohm_m2": 13.8, "lowest_plasma_frequency_eV": 3.32, "highest_plasma_frequency_eV": 4.84, "resistivity_times_mean_free_path_along_best_axis_1e-16_ohm_m2": 10.7, "resistivity_times_mean_free_path_along_worst_axis_1e-16_ohm_m2": 31.3}, "ground_state": {"method": "r²SCAN", "program": "dft", "energy_above_hull_meV_per_atom": 4, "magnetic_order": "none"}, "notes_on_the_results": {"notes": ["The plasma frequency is 4.84 eV in the ab plane and 3.32 along c, with a root mean square of 4.39. On their own k-mesh, these sums have 0.53 states per eV and atom at the Fermi level.", "The resistivity times λ is 10.7 × 10⁻¹⁶ Ω m² in the ab plane and 31.3 along c, with a harmonic mean of 13.8."]}, "run_times": {"this_property": ["r²SCAN single point with band energies (10 atoms, 256 k-points, bands at 50 k-points): 33 s on 4 vCPUs (AMD EPYC).", "r²SCAN single point with band energies, 4 runs (10 atoms, 256 k-points): from 16 s (bands at 126 k-points) to 35 s (bands at 320 k-points) on 16 vCPUs (AMD EPYC), summing to 1.9 min.", "BoltzTraP2, band interpolation and Boltzmann transport, 3 runs (10 atoms): from 7 s (8 bands, 126 irreducible k-points) to 8 s (7 bands, 50 irreducible k-points) on 4 vCPUs (Intel Xeon), summing to 22 s.", "Together these used 33 vCPU-minutes."]}}